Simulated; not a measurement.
{"formula": "ThC2", "space_group": "C2/c", "property": "relaxed structure and ground state", "method": {"name": "PBE", "program": "dft", "in_general": "The crystal is relaxed with density functional theory in a plane-wave PAW code, using PBE, a GGA functional, with spin. DFT starts from a learned potential's guess (PET-MAD or PET-OMat) where that lies near the starting structure, and from the starting structure too where the guess goes far. A few collinear magnetic orders are tried wherever a moment survives, and the relaxation keeps the starting symmetry unless such an order lowers it. All this is at 0 K, for perfectly ordered crystals, without zero-point energy, spin–orbit coupling, a Hubbard U or long-range dispersion forces."}, "notes": ["Thorium has no stable isotope, so this crystal is radioactive."], "structure": {"cell": {"a": 6.724, "b": 4.256, "c": 6.736, "beta": 103.57}, "sites": [["Th", "4e", 0, 0.2081, 0.25], ["C", "8f", 0.1989, 0.3682, 0.9471]], "relaxed_in": "PBE", "starting_structure": "a calculated one from the Materials Project", "before_relaxation": {"space_group": "C2/c", "cell": {"a": 6.728, "b": 4.269, "c": 6.728, "beta": 103.74}, "sites": [["Th", "4e", 0, 0.2111, 0.25], ["C", "8f", 0.1994, 0.3677, 0.9469]]}}, "values": {"volume_Å3_per_atom": 15.62, "density_g_per_cm3": 9.08, "formation_energy_eV_per_atom": -0.256, "band_gap_eV": 0.0, "magnetic_order": "none"}, "notes_on_the_results": {"notes": ["Relaxed ThC₂: space group C2/c, 6 atoms in the primitive cell, 15.62 Å³ per atom, 9.08 g/cm³", "Neighbours: Th has 10 C at 2.44 to 2.96 Å and 6 Th (2 at 3.81 and 4 at 3.98 Å). C has 1 C at 1.33 Å and 5 Th at 2.44 to 2.96 Å.", "Formation energy: −0.256 eV per atom, from fcc Th (space group Fm-3m) and graphite (space group P6_3/mmc).", "Magnetism: no moments. No lower state came from starting with parallel spins.", "Band gap (PBE): none, so it is a metal. The density of states at the Fermi level, averaged over about 0.1 eV, is 0.38 per eV per atom."]}, "run_times": {"this_calculation": ["PBE single point, 5 runs (6 atoms): from 5 s (405 k-points, light settings) to 8 s (1,014 k-points) on 4 vCPUs (AMD EPYC), summing to 31 s.", "PBE relaxation, 2 runs (6 atoms): 14 s (486 k-points, 7 steps) and 17 s (1,014 k-points, 6 steps) on 16 vCPUs.", "PBE single point with band energies (6 atoms, 500 k-points, bands at 649 k-points): 7 s on 16 vCPUs (AMD EPYC).", "Together these used 12 vCPU-minutes."]}}